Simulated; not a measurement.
{"formula": "TlBa2LaCu2O7", "space_group": "Pmm2", "property": "magnetic ordering temperature, exchange couplings and magnons", "method": {"name": "r²SCAN linear response, with a classical Monte Carlo", "program": "The DFT code and UppASD 6.0.2"}, "notes": ["The spins are turned slightly, with all the electrons free to relax, and the energy is mapped on E = −Σ J e·e over pairs of unit vectors, so a positive J favours parallel spins.", "The magnons are from linear spin-wave theory without anisotropy.", "The response leaves out the U with which the crystal was relaxed.", "The Curie–Weiss temperature is much rougher than an ordering temperature, and can have the wrong sign where couplings compete.", "A coupling's neighbours are the number of such pairs that an atom of its first site has, on average.", "With the same couplings, quantum spins S would have mean-field and Curie–Weiss temperatures (S + 1)/S times as large as these classical ones.", "The values leave out spin–orbit coupling.", "The remaining notes are on the crystal's structure and ground state.", "In our tests on ten oxides and oxychlorides of divalent Cu, the gap in r²SCAN with a U missed measured ones by 0.4 eV on average, and was from 1.0 too narrow to 0.4 too wide.", "r²SCAN+U can choose the wrong magnetic order, or give one to a crystal that really has none.", "Where Cu is beyond divalent, the gap and the moments can be false: r²SCAN with a U gave both to LaCuO₃, whose films are paramagnetic metals (Wang et al., arXiv:2504.07369, 2025)."], "caution": "Some of these results are doubtful; see the notes after them.", "values": {"neel_temperature_K": 193, "mean_field_temperature_K": 350, "curie_weiss_temperature_K": -319, "model_keeps_the_order": true, "magnon_bandwidth_meV": 405, "fastest_magnon_speed_km_per_s": 130, "slowest_magnon_speed_km_per_s": 11, "mean_spins_with_what_they_induce_μB": {"Cu": 0.64}, "chief_couplings": [{"pair": "Cu–Cu", "distance_Å": 3.57, "neighbours": 1, "spins": "opposed", "J_meV": -1.4}, {"pair": "Cu–Cu", "distance_Å": 3.92, "neighbours": 2, "spins": "opposed", "J_meV": -17.9}, {"pair": "Cu–Cu", "distance_Å": 3.94, "neighbours": 2, "spins": "opposed", "J_meV": -19.8}, {"pair": "Cu–Cu", "distance_Å": 5.56, "neighbours": 4, "spins": "parallel", "J_meV": 5.2}, {"pair": "Cu–Cu", "distance_Å": 7.83, "neighbours": 2, "spins": "parallel", "J_meV": -5.6}, {"pair": "Cu–Cu", "distance_Å": 7.89, "neighbours": 2, "spins": "parallel", "J_meV": -5.3}, {"pair": "Cu–Cu", "distance_Å": 9.06, "neighbours": 1, "spins": "opposed", "J_meV": -0.09}, {"pair": "Cu–Cu", "distance_Å": 11.12, "neighbours": 4, "spins": "parallel", "J_meV": 2.1}]}, "structure": {"cell": {"a": 3.916, "b": 12.624, "c": 3.944}, "sites": [["Tl", "1a", 0, 0, 0], ["Ba", "2h", 0.5, 0.2043, 0.4399], ["La", "1d", 0.5, 0.5, 0.4404], ["Cu", "2g", 0, 0.3588, 0.9398], ["O", "1c", 0.5, 0, 0.3187], ["O", "2g", 0, 0.1652, 0.9215], ["O", "2g", 0, 0.3749, 0.4397], ["O", "2h", 0.5, 0.3757, 0.9414]], "relaxed_in": "r²SCAN+U (U = 3 eV on Cu)", "starting_structure": "a calculated one from the Materials Project"}, "ground_state": {"method": "r²SCAN+U", "program": "dft", "energy_above_hull_meV_per_atom": 0, "magnetic_order": "antiferromagnetic"}, "notes_on_the_results": {"notes": ["In this calculation it is an insulator, with a gap of 0.47 eV. That is judged on a k-mesh, between whose points so narrow a gap may close.", "All of one atom's couplings add up to: Cu +90.4 meV. In such a sum each counts as positive where it favours this order. The model fades them out between 7 and 14 Å, and each sum is of the faded ones, though the chief couplings are given whole. In the model, parallel spins lie 86 meV per spin above this order, with the structure held.", "In the model this order is stable against every small turn, so no spiral, canting or other order lies lower.", "In one direction its order has next to no stiffness, since its layers or chains are hardly coupled or since couplings cancel, and a lone layer or chain of such spins never quite orders. So the Monte Carlo's figure is only an estimate: the temperature at which the order spreads across the finite sample that was simulated, or across one of its layers. Whether and where the real crystal orders would depend on its anisotropy and on quantum fluctuations, which are left out.", "The response is on a k-mesh of 72 points, with a smearing of 0.05 eV.", "On Cu, r²SCAN's magnons are probably too high, as Sr₂CuO₂Cl₂'s are by nearly half."]}, "run_times": {"this_property": ["r²SCAN single point (26 atoms, 48 k-points, spin-polarised, light settings): 31 s on 16 vCPUs (Intel Xeon).", "r²SCAN single point with exchange couplings (26 atoms, 72 k-points, spin-polarised): 5.2 min on 16 vCPUs (Intel Xeon).", "UppASD, classical Heisenberg Monte Carlo temperature scan with the model's ground state and spin waves (4 spins and 224 couplings per cell, supercells of some thousands of spins): 6.3 min on 2 vCPUs (AMD EPYC).", "Together these used 1.7 vCPU-hours."]}}